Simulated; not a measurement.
{"formula": "Co3Sn2S2", "space_group": "R-3m", "property": "sound speeds, the Debye temperature, and rough estimates of the thermal conductivity", "method": {"name": "Christoffel's equation for sound, starting from the crystal as relaxed in revPBE+D3", "program": "dft", "run_in": "revPBE+D3", "by_quantity": ["Debye temperature, longitudinal speed of sound, transverse speed of sound: revPBE+D3, from the elastic constants"], "in_general": "The elastic constants, from strained cells in the ground state's own method, give the speeds and the Debye temperature. Cahill's model gives the conductivity of a glass, and Slack's formula a rough one for the crystal, with no scattering calculated and the anharmonicity guessed from Poisson's ratio. In our test on 51 measured crystals, with r²SCAN's elastic constants, Slack's was typically off by a factor of 2.6, either way. The ground state's own program gives the stresses. Our own scripts fit the elastic constants to them, and apply the published formulas.", "caveats": ["The ground state's runs didn't search the filling of the open d or f shell, so a state of lower energy, perhaps with a gap, may have been missed."]}, "values": {"longitudinal_sound_speed_of_a_polycrystal_in_km/s": 5.38, "shear_sound_speed_of_a_polycrystal_in_km/s": 3.1, "Debye_mean_of_the_sound_speeds_in_km/s": 3.43, "highest_sound_speed_in_any_direction_in_km/s": 5.83, "lowest_sound_speed_in_any_direction_in_km/s": 2.81, "acoustic_impedance_of_a_polycrystal_in_MRayl": 41.1, "Debye_temperature_from_the_elastic_constants_in_K": 415, "least_lattice_thermal_conductivity_at_300_K_by_Cahill's_model_in_W/(m_K)": 0.95, "lattice_thermal_conductivity_at_300_K_by_Slack's_formula_in_W/(m_K)": null}, "structure": {"cell": {"a": 5.28, "c": 12.927}, "sites": [["Co", "9d", 0.5, 0, 0.5], ["Sn", "3a", 0, 0, 0], ["Sn", "3b", 0, 0, 0.5], ["S", "6c", 0, 0, 0.2838]], "relaxed_in": "revPBE+D3", "starting_structure": "a measured one from the Crystallography Open Database"}, "notes_on_the_results": {"notes": ["Sound, from the elastic constants by the DFT code's revPBE+D3: in a polycrystal 5.38 km/s lengthwise and 3.10 in shear, from a bulk modulus of 124 GPa, a shear modulus of 73.2 GPa and a density of 7.64 g/cm³. Its acoustic impedance is 41.1 MRayl.", "The three waves' speeds in km/s are 5.25, 3.25 and 2.81 along a; 5.83, 3.14 and 3.14 along c. Over all directions they range from 2.81 to 5.83.", "Debye temperature: 415 K, from a mean speed of 3.43 km/s, which is over the single crystal's directions and weights the slowest waves most.", "Cahill's model gives 0.95 W/(m K) at 300 K for the conductivity that its lattice would have as a glass, which is roughly the least that it could have.", "In revPBE+D3 it is a metal, whose electrons carry and scatter heat, so Slack's estimate is left out."]}, "run_times": {"this_calculation": ["revPBE+D3 relaxation in a fixed cell for the elastic constants, 5 runs (7 atoms, 13×13×13 k-mesh, spin-polarised): from 60 s to 4.2 min (both of those: 3 steps) on 16 vCPUs (Intel Xeon), summing to 16 min."]}}